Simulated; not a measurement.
{"title": "A matched pair for the selective deposition of As-doped Si: AsH₃, with no inhibitor, on bare Si and on Al₂O₃", "precursor": "AsH₃ [arsine]", "series": ["Selective deposition: each precursor, with no inhibitor, on two surfaces. The first is bare Si(100), with buckled dimers (p(2×2)), and the second is amorphous Al₂O₃ with 7.2 OH per nm²", "Selective deposition: AsH₃ [arsine], with no inhibitor, on two surfaces. The first is bare Si(100), with buckled dimers (p(2×2)), and the second is each member in turn"], "method": "Plane-wave PAW DFT, on periodic slabs. Learned potentials quenched any glass and proposed the poses and paths, and r²SCAN+rVV10 refined the lowest, so it gives the structures, bond lengths and charges. The other functionals' energies are single points on those structures, with hybrids only where the slab has a gap. A lower pose or path may exist, and only a few sorts of first reaction were searched.", "known_errors": "Such calculations failed our test of whether they predict a measured selectivity. A kinetic rule, which we fixed beforehand, turned their energies into a call of growth on one surface, on the other, or with no selectivity. It was right for 22 of 50 published cases (44%), where always saying “no selectivity” is right for 25. Of the 25 selective cases it got 6 and had 3 backwards, and it called 9 of the other 25 selective. Where all the functionals agreed it was right for 19 of 38. On 24 further cases it got 11, as does that same guess. This tests the slabs, the energies and that rule together, and says nothing of any one energy's accuracy. The simpler comparisons of rates that are given here weren't tested themselves, and neither they nor the methods' agreement should be read as a forecast of whether or where a film grows. Each surface is one small, ideal patch, which is taken to stay as it is. A rate is that of the most reactive site that was found, however scarce, so a face with few such sites can seem as reactive as one with many. Steps, grain boundaries, dirt, later reactions, the precursor's decomposition in the gas and the growth of nuclei are left out, so a ratio of first steps' rates isn't a film's selectivity. This method's transition states missed our check against measurements: r²SCAN+rVV10 put 18 of 19, mostly of small molecules on silicon and metals, lower against the gas than experiments do, and was off by 0.38 eV on average (76% of their mean size, or 3.7 decades in a rate at 250 °C), and rev-vdW-DF2 by 0.30 eV (59%). A second check judged r²SCAN+rVV10's mean errors by pass marks that we fixed beforehand. Its measurements are mostly of small molecules, and its desorptions mostly of weakly bound ones, near 200 K. The 55 free-energy barriers to desorption from metals were 22% off, mostly too high, which passes, but is no better than guessing one value for all (rev-vdW-DF2 was 30% off, mostly too low, and misses). Without Au and Ag r²SCAN+rVV10's error is 32%, which would miss. The 31 on bare oxides and graphite were 18% off, which passes (rev-vdW-DF2 was 29% off, and misses). The 20 prefactors of desorption were 1.5 decades off, mostly too high, which only just passes, but is no better than guessing one value for all. The 16 free-energy barriers to a first reaction on metals were 26% off, mostly too low, which misses (rev-vdW-DF2 was 26% off, mostly too low, and misses). The 14 free-energy barriers to a layer's decomposition on metals were 51% off, mostly too high, which misses, and is no better than guessing one value for all (rev-vdW-DF2 was 50% off, and misses). The worst was four times too high, in a perfect layer that left its fragments no free site, and 3 more layers gave no value. The 10 chances that a precursor reacts at a collision were 4.2 decades off, too high in 8, which misses, and is no better than guessing one value for all (rev-vdW-DF2 was 4.0 decades off, too high in 8, and misses). About half of those references are our estimates from the dose that saturates a face, whereas the calculation is for its best site. The 12 chances that H₂ or CH₄ reacts at a collision with a metal were 1.6 decades off, too high in 12, which passes (rev-vdW-DF2 was 1.0 decades off, too high in 10, and passes). The 43 full layers' densities were 27% off, which misses. On metals the outcome was right for 42 of 43 molecules that react on heating, and 18 of 27 that leave whole, which misses. Another 5 of its slowest cases hadn't ended. No rate was checked for a precursor of Mo, Ru or Hf, on a native oxide, or for any precursor on a layer. The Al₂O₃ slab isn't in its lowest form. The values here count from the slab as it was prepared, unless they say otherwise.", "definitions": "Energies are electronic ones, in eV, with no zero-point term. A binding energy, a top and a reaction energy count from the surface and the molecule apart, and are negative where they lie lower. A reaction's top is its highest saddle, or what stands in for one, and its products may lie higher still. Its barrier is that top above the whole molecule's bound state, as it's given. No barrier was searched between that state and the gas or a path's start, so the desorption barrier is taken as the binding's size. A reaction's values are those of the site where its path was followed, and its product may lie lower at another. A table of the fastest reaction's rates takes each method's own fastest at each temperature. A star marks what is bound to the surface, and ·H a molecule or ligand that has taken up a hydrogen.", "rates": {"about": "Rates are by transition-state theory, from each named method's energies on r²SCAN+rVV10's structures, with a value for each temperature. The spread is the range of the methods' logarithms. rev-vdW-DF2 and optB88-vdW are close kin, so their agreement shows little. Gases are ideal, with their translation, rigid rotation, symmetry number and spin. Calculated vibrations are r²SCAN+rVV10's harmonic ones, of the whole molecule and of the surface's light atoms that it engages. A small imaginary one counts as real, and any under 50 cm⁻¹ is raised to that. Estimated vibrations come from a rule of ours, which turns a gas's rigid motions into soft vibrations and is fitted to calculated ones, so their prefactors are only typical ones. On 919 calculated states, most of them outside that fit, it misses the free energy's thermal part by 12% on average (about 13-fold in a rate at 280 °C), and by far more with bulky ligands, so it's shifted to match a like calculated state where there is one. Every site is taken to cover 0.2 nm², to match the calculated one, to ignore its neighbours and to trap each molecule that strikes it while it's empty. Desorption follows from that by detailed balance. “At once” marks a constant over kT/h, about 10¹³ s⁻¹, where this theory fails and no spread is given. A reaction's rate is how fast an unreacted site is converted for good, if that were its only reaction. A product can fall back until its by-product leaves, or until a further step uses it up, which is assumed to take a second. Only the time that a site spends unreacted is counted, so a rate can exceed that step's. The rate includes the wait for a molecule, so it can't exceed the collisions, and methods that all reach that limit may still differ on the barrier. Tunnelling, other conformers and a weakly bound molecule's free gliding are left out, so the spread isn't the whole error. These are single steps on an ideal face, and not rates of growth.", "celsius": [400, 500, 600], "pressures_Pa": {"precursor": 10}}, "surfaces": {"bare Si": {"is": "bare Si(100), with buckled dimers (p(2×2))", "note": "The p(2×2) buckling stands in for the real face's closely related c(4×2).", "slab's_band_edges_from_the_vacuum_eV": {"r²SCAN+rVV10": {"highest_filled": -5.35, "lowest_empty": -4.9}, "HSE06-D3(BJ)": {"highest_filled": -5.51, "lowest_empty": -4.7}}}, "Al₂O₃": {"is": "amorphous Al₂O₃ with 7.2 OH per nm²", "note": "This is one patch of 1.1 nm² of one glass, whose sites differ from each other and from other patches'.", "slab's_band_edges_from_the_vacuum_eV": {"r²SCAN+rVV10": {"highest_filled": -6.72, "lowest_empty": -2.14}, "HSE06-D3(BJ)": {"highest_filled": -7.6, "lowest_empty": -1.92}}}}, "precursor_on_the_clean_surfaces": {"bare Si": {"cell": "1.18 nm², 72 atoms before the gas, 2×2 k-points and 510 eV", "doubts": ["Scissions were searched for within a row of dimers. One across the trough between two rows is given only if a pose fell that way, and its top might be lower, as one molecule's was by 0.25 eV."], "whole_molecule": {"held_by": "1 bond between its As and the face's Si", "shortest_distances_Å": {"its As to the face's Si": 2.42}, "binding_energy_eV": {"r²SCAN+rVV10": -1.0, "rev-vdW-DF2": -0.85, "optB88-vdW": -0.87, "HSE06-D3(BJ)": -1.19, "spread": "0.34 eV (34%)"}, "vibrations": "calculated", "desorption": {"log10_prefactor_per_second_at_500_C": 15.1, "log10_rate_constant_per_second": {"r²SCAN+rVV10": [8.9, 9.7, 10.3], "rev-vdW-DF2": [10.0, 10.7, 11.2], "optB88-vdW": [9.8, 10.5], "HSE06-D3(BJ)": [7.4, 8.4, 9.2]}}}, "fastest_reaction_by_r²SCAN+rVV10_at_500_C": {"equation": "AsH₃ → AsH₂* + H*", "doubts": ["Some of these results are doubtful; see the notes after them."], "sort": "scission of its As–H bond", "lengths_at_its_top_Å": {"As–H, parting": 1.71, "As–Si, forming": 2.38}, "reaction_energy_eV": {"r²SCAN+rVV10": -2.4, "optB88-vdW": -2.09, "HSE06-D3(BJ)": -2.42}, "vibrations": "calculated", "log10_prefactor_per_second_at_500_C": 12.6, "notes_on_the_results": {"doubts": ["By r²SCAN+rVV10 at 500 °C its product mostly falls back, so its rate rests on the assumed further step, and would be higher if that is quicker.", "Its reaction energy is that of a lower form of the product, to which no way was calculated."]}}}}, "comparison": {"about": "These are calculated steps on ideal slabs, and no forecast of whether or where a film grows, even where the methods agree. A rule that we built on such steps called 22 of 50 published cases of selective deposition rightly (44%), where always saying “no selectivity” gets 25. What follows comes from the same states as the rates above. The precursor's uptake is how often an empty site gains it for at least a second. Where the bound molecule stays that long, every collision is assumed to count, less any that a calculated saddle before that state turns back. Otherwise it's the collisions times the chance of its likeliest reaction that leaves its central atom there. It has a range where a product can fall back or carry that atom off, or where the whole molecule, if it ignored its neighbours, would fill most sites but leaves within a second, as the further step that uses that state up takes a second or no time. Where r²SCAN+rVV10 has a by-product leave within that second, its calculated exit is the further step, and gives no range.", "log10_of_the_precursor's_uptake_on_bare Si_over_that_on_Al₂O₃": {"r²SCAN+rVV10": ["9.3 to 16.5", "7.5 to 15.5", "5.2 to 16.1"], "rev-vdW-DF2": ["7.8 to 16.9", "5.0 to 16.6", "2.9 to 16.3"], "optB88-vdW": ["8.6 to 15.6", "5.8 to 16.3", "3.6 to 16.0"], "HSE06-D3(BJ)": ["8.8 to 15.5", "7.2 to 14.7", "4.9 to 15.4"], "spread": [1.5, 2.5, 2.3]}, "at_500_C": "By r²SCAN+rVV10, on bare Si the precursor is taken up by reacting (AsH₃ → AsH₂* + H*), at about 10^3 s⁻¹. On Al₂O₃ the precursor is taken up by reacting (AsH₃ → AsH₂* + H*, with the H going to the face's O), at under 10^-10 s⁻¹, or at about 10^-4 s⁻¹ if that product, which can fall back, is used up at once. On Al₂O₃ that reaction may have an easier way than the one that is given, so the rate may be too low. Its calculated uptake is at least tenfold faster on bare Si by all 4 methods."}, "run_times": {"about": "Measured hours of all the calculations that this pair draws on, most of which other records share. A card is a GPU.", "programs": ["dft", "dft", "PET-MAD-S 1.6.0", "simple-dftd3 1.7"], "r²SCAN+rVV10": {"core_hours": 96.27}, "rev-vdW-DF2": {"core_hours": 6.37}, "optB88-vdW": {"core_hours": 6.58}, "HSE06-D3(BJ)": {"core_hours": 23.51}, "ωB97M-V": {"core_hours": 41.91, "card_hours": 0.01}, "searches, and other runs": {"core_hours": 116.8, "card_hours": 0.1}}}